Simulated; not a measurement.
{"formula": "Cd3Se2S", "space_group": "Cc", "property": "point defect", "of": {"defect": "F on S's site"}, "method": {"name": "HSE06 supercell at one k-point, with the atoms held where r²SCAN+rVV10 left them after a search in PBEsol, and corrected for its size", "program": "VASP 6.6.1, with our DFT code for the band gap and the permittivities, and pydefect 0.10.1 for the correction", "known_error": "Twenty donors' levels were 0.13 eV from measured ones on average, but the eight deeper than 0.1 eV were 0.3 off and the worst 1.2."}, "notes": ["Charges from +1 to −1 were calculated, in a supercell of 48 atoms whose images lie 11.2 Å apart. There, at one mean-value k-point, away from Γ, VASP relaxed nine defect structures with PBEsol, and then, with r²SCAN+rVV10, the best at each charge that the defect held. A relaxation stops, often at its first step in the second functional, once it is predicted to gain under 4 meV more in the first or 8 meV in the second, and that gain is counted. One that runs out of steps may have up to 50 meV left. The size correction (after Kumagai and Oba) uses a static permittivity of 9.6.", "Only the nearest neighbours are listed, so longer bonds may be left out.", "A shallow level's depth isn't the hybrid's own, since the model takes its mass and permittivity from the study in r²SCAN.", "The remaining notes are on the crystal's structure and ground state.", "The gap in r²SCAN+rVV10 is typically 20 to 30% too narrow, by our tests."], "structure": {"cell": {"a": 7.366, "b": 12.766, "c": 7.362, "beta": 109.42}, "sites": [["Cd", "4a", 0, 0.0779, 0], ["Cd", "4a", 0.0025, 0.2439, 0.5121], ["Cd", "4a", 0.0154, 0.4163, 0.0131], ["Se", "4a", 0.3802, 0.084, 0.1332], ["Se", "4a", 0.3814, 0.2524, 0.6327], ["S", "4a", 0.3809, 0.4185, 0.1338]], "relaxed_in": "r²SCAN+rVV10", "starting_structure": "a calculated one from the Alexandria database"}, "values": {"host_band_gap_eV": 1.69, "stable_charges": [1, 0], "transition_levels": [{"charges": "+1/0", "above_valence_band_eV": 1.67, "below_conduction_band_eV": 0.02, "kind": "shallow donor"}]}, "ground_state": {"method": "r²SCAN+rVV10", "program": "our DFT code", "energy_above_hull_meV_per_atom": 3, "magnetic_order": "none"}, "notes_on_the_results": {"notes": ["VASP then ran HSE06 on three of the defect's structures and on the perfect cell, with the atoms held. Those are the states that were stable in r²SCAN or might become so, and the hybrid hasn't tested any other charge. The valence-band top is the perfect cell's highest level, moved by r²SCAN's step from its k-point to the true top, and the gap of 1.7 eV is HSE06's by our DFT code.", "As the Fermi level rises through the gap, the defect's charge goes from +1 to 0. (+1/0) is shallow: no deeper state of its electron was found, and a hydrogen-like model with a calculated band mass of 0.13 free-electron masses binds it by roughly 0.019 eV. No negative state was found to be stable in the gap (though the crossing (+1/−1) lies only 0.24 eV inside the conduction band).", "Counting from the valence-band top, the study from r²SCAN+rVV10's energies, in the same gap, has (+1/0) shallow, about 0.019 eV from the conduction-band bottom by a hydrogen-like model.", "At a charge of +1, it has 4 Cd at 2.47 to 2.62 Å, where S had 4 Cd at 2.54 Å.", "At a charge of −1 the extra electrons spread widely from each of the search's usual starting structures that settled in PBEsol, whose conduction band lies too low. So four distorted starting structures were relaxed again at a k-point where that band lies 0.69 eV higher. The lowest structure that kept those electrons localised was relaxed in r²SCAN+rVV10 at the usual k-point, and kept them there too."]}, "run_times": {"this_property": ["Our DFT code, r²SCAN single point, 2 runs (12 atoms): 14 s (3×3×3 k-mesh) and 37 s (5×5×5 k-mesh) on 4 vCPUs (AMD EPYC).", "Our DFT code, r²SCAN single point with band energies (12 atoms, 3×3×3 k-mesh, bands at 78 k-points): 16 s on 16 vCPUs (AMD EPYC).", "Our DFT code, r²SCAN single point with band energies, 2 runs (12 atoms): 17 s (4×4×4 k-mesh, bands at 4 k-points) and 18 s (3×3×3 k-mesh, bands at 11 k-points) on 4 vCPUs (AMD EPYC).", "Our DFT code, HSE06 single point with band energies (12 atoms, 60 k-points, bands at 1 k-point): 3.4 min on 16 vCPUs (AMD EPYC).", "Our DFT code, r²SCAN DFPT Γ-point phonons, permittivity and Born charges with their ground state (12 atoms, 80 k-points, 6×6×6 k-mesh for the density and further k-points of its own for the field's response): 5.8 min on 16 vCPUs (AMD EPYC).", "pydefect, finite-size charge corrections, 11 runs: 2 to 3 s each on 4 vCPUs, summing to 27 s.", "Its runs, timed or not, include those on the perfect crystal, and the semilocal search for the defect's structures."]}}